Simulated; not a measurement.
{"formula": "Na3SrB5O10", "space_group": "P-1", "property": "orbital make-up of the electronic states", "method": {"name": "r²SCAN, with Löwdin's projections of the states", "program": "our DFT code", "known_error": "In our tests on 61 crystals, our DFT code and VASP agreed within 0.05 eV on a centre and 1 point on a share nine times in ten, but another choice of orbitals often changes a share by 10 to 60% of itself, and typically moves a centre by 0.1 eV, or by 0.3 for an early metal's d and 0.7 for a metal's p."}, "notes": ["Our DFT code projects the states on free atoms' orbitals, made orthogonal by Löwdin's method, and our own script averages over energy, so counts and shares are approximate.", "A shell's centre is the mean energy of the middle 80% of its filled states, over all its element's atoms, and its marks are the means around their 10% and 90% points. Its count includes its share of the bonds, so a formally empty shell has one too.", "What a shell has below the lowest energy that is counted, as in the 2s bands of N, O and F, is left out, so its count can be short.", "Energies are from the valence-band top, and states are counted down to −12 eV. A shell may have gaps between its marks, so its centre is a mean and needn't be a level. Weight in a distant band can pull a mark far out, and the centre too.", "The shares of the highest filled and the lowest empty state are means over any states that are degenerate with them. Those within 0.3 eV can differ, since a flatter band nearby can outweigh that state.", "The empty d shell of Sr is projected on for the shares, and not for the counts.", "The d shell of Sr is wide enough to take in part of the neighbours' states, so its weight in the filled states can be too high.", "The remaining notes are on the crystal's structure and ground state.", "The gap in r²SCAN is typically 20 to 30% too narrow, by our tests."], "caution": "Some of these results are doubtful; see the notes after them.", "structure": {"cell": {"a": 7.265, "b": 7.565, "c": 9.702, "alpha": 80.89, "beta": 70.58, "gamma": 61.78}, "sites": [["Na", "2i", 0.1526, 0.4959, 0.3359], ["Na", "2i", 0.2058, 0.2822, 0.9479], ["Na", "2i", 0.2777, 0.0161, 0.6147], ["Sr", "2i", 0.213, 0.9475, 0.2751], ["B", "2i", 0.139, 0.6763, 0.5802], ["B", "2i", 0.1603, 0.7496, 0.046], ["B", "2i", 0.3032, 0.6261, 0.7865], ["B", "2i", 0.3874, 0.335, 0.636], ["B", "2i", 0.4919, 0.7713, 0.8774], ["O", "2i", 0.0127, 0.7944, 0.4981], ["O", "2i", 0.0212, 0.7781, 0.1799], ["O", "2i", 0.1579, 0.6512, 0.9376], ["O", "2i", 0.1708, 0.7504, 0.6876], ["O", "2i", 0.2341, 0.4675, 0.564], ["O", "2i", 0.3205, 0.8195, 0.0108], ["O", "2i", 0.3348, 0.1995, 0.1427], ["O", "2i", 0.4091, 0.4122, 0.7479], ["O", "2i", 0.4706, 0.6883, 0.7697], ["O", "2i", 0.4945, 0.8573, 0.3959]], "relaxed_in": "r²SCAN", "starting_structure": "a measured one from the Crystallography Open Database"}, "values": {"filled_shells": {"B 2p": {"electrons_per_atom": 1.1, "centre_eV": -4.74, "lower_mark_eV": -7.2, "upper_mark_eV": -1.9}, "O 2p": {"electrons_per_atom": 5.0, "centre_eV": -2.65, "lower_mark_eV": -6.8, "upper_mark_eV": -0.4}}, "shares_within_0.3_eV_of_the_valence_band_top_percent": {"O 2p": 95, "Sr 4d": 1, "B 2p": 1, "the rest": 3}, "shares_within_0.3_eV_of_the_conduction_band_bottom_percent": {"O 2p": 2, "B 2p": 2, "Sr 4d": 1, "the rest": 95}, "shares_of_the_highest_filled_state_percent": {"O 2p": 96, "B 2p": 1, "Sr 4d": 1, "the rest": 3}, "shares_of_the_lowest_empty_state_percent": {"B 2p": 1, "O 2p": 1, "the rest": 97}}, "ground_state": {"method": "r²SCAN", "program": "our DFT code", "energy_above_hull_meV_per_atom": 0, "magnetic_order": "none"}, "notes_on_the_results": {"notes": ["The rest of the states lies in shells that aren't named, such as most elements' outer s, or in no orbital, as between the atoms. At the conduction-band bottom it is so large that the named shells are a poor description. Most metals' empty p shells aren't projected on, so their neighbours' counts and shares take in part of that weight."]}, "run_times": {"this_property": ["Our DFT code, r²SCAN single point with density of states, 2 runs (38 atoms, 48 k-points, 486-point k-mesh for the density of states): 2.2 min each on 16 vCPUs (AMD EPYC).", "Of these, the runs added for the analysis of the shells (methods run: r²SCAN) used 36 vCPU-minutes.", "Of these, the runs added for the analysis of the band edges (methods run: r²SCAN) used 35 vCPU-minutes.", "A calculation may also rest on runs that weren't added for it."]}}